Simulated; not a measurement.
{"formula": "Ta5V5Si6", "space_group": "Amm2", "property": "relaxed structure and formation energy", "method": {"name": "r²SCAN", "program": "dft", "known_error": "On magnetic metals in our tests, it missed measured formation enthalpies by 0.08 eV per atom and volumes by 2% on average. Its competing phases and elements may have used any of our builds. Put on one zero, their energies agreed within 0.13 meV per atom in nine of ten, but about one magnetic run in fifty ended in another state."}, "notes": ["A learned potential took the relaxation's first steps, and DFT finished it. No distortion of lower symmetry was looked for, except any that an order of spins or orbitals brings, so the crystal may be unstable against one.", "The values with spin–orbit coupling rest on a further run, with no atom moved and the spins started along c. All the others leave it out.", "The hull is built from a list of measured and predicted phases of these elements, in the same method. Most of those were relaxed by a learned potential and then loosely by DFT, which in a few left the potential's cell as it was.", "In our tests the cohesive energies of 22 transition metals missed by 0.4 eV per atom on average, and a compound carries its elements' errors in proportion.", "The states at the Fermi level are averaged over about 0.1 eV.", "A label such as Ta1 counts that element's sites, in the structure's order.", "The formation energy is relative to bcc Ta, bcc V and diamond Si.", "Our list of phases has no other structure of this formula, so none was compared.", "r²SCAN can give a metal moments that are too large, or that the real one lacks, and can choose the wrong order."], "caution": "Some of these results are doubtful; see the notes after them.", "structure": {"cell": {"a": 4.929, "b": 12.657, "c": 7.344}, "sites": [["Ta", "2a", 0, 0, 0], ["Ta", "4d", 0, 0.1169, 0.3549], ["Ta", "4e", 0.5, 0.1246, 0.1122], ["V", "2b", 0.5, 0, 0.4909], ["V", "8f", 0.2519, 0.1678, 0.74], ["Si", "2a", 0, 0, 0.6437], ["Si", "2b", 0.5, 0, 0.8306], ["Si", "4d", 0, 0.2043, 0.0347], ["Si", "4e", 0.5, 0.1956, 0.4403]], "relaxed_in": "r²SCAN", "before_relaxation": {"source": "a calculated one from the Alexandria database", "space_group": "Amm2", "cell": {"a": 4.959, "b": 12.601, "c": 7.429}, "sites": [["Ta", "2a", 0, 0, 0], ["Ta", "4d", 0, 0.1141, 0.3621], ["Ta", "4e", 0.5, 0.1219, 0.1206], ["V", "2b", 0.5, 0, 0.5053], ["V", "8f", 0.2517, 0.1681, 0.7466], ["Si", "2a", 0, 0, 0.6507], ["Si", "2b", 0.5, 0, 0.8374], ["Si", "4d", 0, 0.204, 0.042], ["Si", "4e", 0.5, 0.1955, 0.4473]]}}, "values": {"formation_energy_eV_per_atom": -0.652, "energy_above_hull_meV_per_atom": 12, "cohesive_energy_eV_per_atom": 6.35, "band_gap_eV": 0.0, "states_at_fermi_level_per_eV_per_atom": 0.53, "unenhanced_sommerfeld_coefficient_mJ_per_K2_per_mol_of_atoms": 1.25, "density_g_per_cm3": 9.63, "volume_Å3_per_atom": 14.32, "magnetic_order": "ferromagnetic", "kind_of_order_is_decided_in_this_method": false, "net_moment_μB_per_formula_unit": 1.76, "formation_energy_with_spin_orbit_eV_per_atom": -0.656, "band_gap_with_spin_orbit_eV": 0.0, "states_at_fermi_level_with_spin_orbit_per_eV_per_atom": 0.54, "dimensions_of_bonding": 3, "is_polar": true, "nearest_neighbours_Å": {"V–V": 2.45, "V–Si": 2.49, "Ta–Si": 2.57}, "neighbours": {"Ta1": "5 Si (2 at 2.60, 1 at 2.62 and 2 at 2.76 Å), 6 Ta (2 at 3.00 and 4 at 3.04 Å) and 4 V at 3.11 Å", "Ta2": "5 Si at 2.59 to 2.73 Å, 4 Ta (1 at 2.96, 1 at 3.00 and 2 at 3.04 Å) and 6 V (2 at 3.04, 2 at 3.11 and 2 at 3.15 Å)", "Ta3": "5 Si (1 at 2.57, 2 at 2.60 and 2 at 2.72 Å), 5 Ta (4 at 3.04 and 1 at 3.15 Å) and 5 V (2 at 3.04, 2 at 3.05 and 1 at 3.20 Å)", "V1": "5 Si (1 at 2.49, 2 at 2.50 and 2 at 2.71 Å), 6 Ta (4 at 3.04 and 2 at 3.20 Å) and 4 V at 3.06 Å", "V2": "3 V (1 at 2.45, 1 at 2.48 and 1 at 3.06 Å), 6 Si (4 at 2.54, 1 at 2.56 and 1 at 2.58 Å) and 5 Ta at 3.04 to 3.15 Å", "Si1": "6 V (4 at 2.56 and 2 at 2.71 Å), 3 Ta (2 at 2.59 and 1 at 2.62 Å) and 2 Si at 2.82 Å", "Si2 and Si4": "5 V at 2.49 to 2.58 Å, 4 Ta at 2.57 to 2.76 Å and 2 Si at 2.82 to 2.86 Å", "Si3": "4 V at 2.54 Å, 5 Ta (2 at 2.60, 1 at 2.62 and 2 at 2.72 Å) and 2 Si at 2.86 Å"}, "lowest_mixture_of_other_formulas": [{"formula": "Ta4VSi3", "space_group": "I4/mcm", "share_of_atoms": 0.625, "formation_energy_eV_per_atom": -0.688, "structure_is_from": "our own calculations"}, {"formula": "V5Si3", "space_group": "I4/mcm", "share_of_atoms": 0.375, "formation_energy_eV_per_atom": -0.622, "structure_is_from": "the Materials Project"}], "energy_above_that_mixture_meV_per_atom": 12}, "notes_on_the_results": {"notes": ["The relaxed crystal is itself among the listed phases, one from Alexandria.", "The magnetic order is undecided, since the lowest states are too close to rank with confidence."]}, "run_times": {"relaxation_and_ground_state": ["The learned potential PET-OMat, first guess at the structure, which DFT may not use (16 atoms): 12 s on 4 vCPUs (AMD EPYC).", "r²SCAN single point, 2 runs (16 atoms): 18 s (175 k-points, light settings) and 29 s (54 k-points, spin-polarised) on 4 vCPUs (AMD EPYC).", "r²SCAN single point, 15 runs (spin-polarised): from 14 s (16 atoms, 160 k-points, light settings) to 84 s (64 atoms, 48 k-points, light settings) on 16 vCPUs, summing to 7.9 min.", "r²SCAN relaxation, 6 runs: from 22 s (16 atoms, 150 k-points, 7 steps) to 14 min (64 atoms, 50 k-points, spin-polarised, 16 steps) on 16 vCPUs (AMD EPYC), summing to 32 min.", "r²SCAN single point with band energies (16 atoms, 384 k-points, bands at 209 k-points, spin-polarised): 70 s on 16 vCPUs (AMD EPYC).", "r²SCAN single point with density of states (16 atoms, 90 k-points, 720-point k-mesh for the density of states, spin-polarised): 30 s on 16 vCPUs (AMD EPYC).", "r²SCAN+SOC single point with density of states (16 atoms, 90 k-points, 720-point k-mesh for the density of states): 98 s on 16 vCPUs (AMD EPYC).", "Together these used 12 vCPU-hours."]}}